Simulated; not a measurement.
{"series": "A film of a tetragonal (P4mm) perovskite-type crystal (001), 17 cation planes thick, ending in AO, at the polar bulk's lattice, between RuO₂-ended SrRuO₃(001) electrodes, with La in place of all the outermost cations at the top face", "what_changes": "the film", "about": "These values are gathered from the members' own records, and the series may have further members that aren't given here. A pair of members is compared in the methods that have both. The methods disagree on it if two put it in opposite orders, each by more than any stated margin, and it's otherwise too close to tell if one is within that margin. Signs are counted likewise. A percentage is null where the mean size is within the margin. Agreement between methods doesn't show that they're right.", "quantities": [{"quantity": "the electron barrier at the top electrode, with the polarisation pointing away from it, with HSE06's band edges, in eV", "methods_and_checks": ["Each is a shorted, periodic stack at 0 K, relaxed in r²SCAN+rVV10 in VASP from one domain, with interfaces that the learned potential PET-MAD proposed. The other methods are single points on that structure. The electrodes are strained onto the film, by amounts and in cells that can differ between members. An alloy is one ordered arrangement. A stack with an electrode of pure Fe, Co or Ni has collinear spin, and any other has no spin, even if it's magnetic. A barrier is the distance from the Fermi level to the film's band edge, extrapolated to its outermost cations along the straight line of the electrostatic potential at its middle's atoms, whose slope is the field. In a polar (001) fluorite that line is fitted with a tail from each face, which falls to 31% a plane, so its field is the one that the middle would have without the faces' distortions. The values with HSE06's edges are r²SCAN+rVV10's, moved by HSE06's shift of the edge in the film's bulk, so for one bulk their changes are r²SCAN+rVV10's own. These ideal interfaces miss our marks against measured ones, which are rough, oxidised and full of defects. Our 52 barriers with HSE06's edges are a mean of 0.6 eV (28%) off, counting three that we couldn't calculate as wholly wrong, and their changes between electrodes 0.47 eV (94%), with 71% of signs right. In GaN the Fermi level always came out too near the valence band, by up to 1.2 eV. In our own tests, HSE06 in the whole stack differed from its edges alone by a mean of 0.15 eV, and by up to 0.7 (25%). An electrode twice as thick moved two stacks' barriers by up to 0.07 eV (3%), and Quantum ESPRESSO matched VASP's PBEsol barriers to a mean of 0.01 eV (under 1%). Faces of nearly the same energy can have very different barriers, and the search can miss a lower one. Between HfO₂, Hf₀.₅Zr₀.₅O₂ and ZrO₂ on one electrode, beyond the usual shift between those films, 30% of the barriers differed by over 0.25 eV (14% of their mean), and the worst by 2.5 eV, which can reverse the change on switching. So such a difference may come from the face that was found, and not from the film or electrode."], "members": [{"member": "BaTiO₃", "note": "Its cell has 16 Å², with an electrode strained by up to 1%. Polarised upwards: Its polarisation reversed. It has doubts on spin, carriers that may spill into the film in r²SCAN+rVV10 and a band edge that may pin a lower method.", "HSE06's edges on r²SCAN+rVV10's line-up": 0.77}, {"member": "PbTiO₃", "note": "Its cell has 15 Å², with an electrode strained by up to 1%. Polarised upwards: Its polarisation reversed. The film is reconstructed at both faces, which can move a barrier by several tenths of an eV. It has doubts on the k-mesh, spin and carriers that may spill into the film in r²SCAN+rVV10. ", "HSE06's edges on r²SCAN+rVV10's line-up": 1.31}]}, {"quantity": "the electron barrier at the top electrode, with the polarisation pointing away from it, in eV", "methods_and_checks": ["Each is a shorted, periodic stack at 0 K, relaxed in r²SCAN+rVV10 in VASP from one domain, with interfaces that the learned potential PET-MAD proposed. The other methods are single points on that structure. The electrodes are strained onto the film, by amounts and in cells that can differ between members. An alloy is one ordered arrangement. A stack with an electrode of pure Fe, Co or Ni has collinear spin, and any other has no spin, even if it's magnetic. A barrier is the distance from the Fermi level to the film's band edge, extrapolated to its outermost cations along the straight line of the electrostatic potential at its middle's atoms, whose slope is the field. In a polar (001) fluorite that line is fitted with a tail from each face, which falls to 31% a plane, so its field is the one that the middle would have without the faces' distortions. These ideal interfaces miss our marks against measured ones, which are rough, oxidised and full of defects. Our 52 barriers with HSE06's edges are a mean of 0.6 eV (28%) off, counting three that we couldn't calculate as wholly wrong, and their changes between electrodes 0.47 eV (94%), with 71% of signs right. In GaN the Fermi level always came out too near the valence band, by up to 1.2 eV. In our own tests, HSE06 in the whole stack differed from its edges alone by a mean of 0.15 eV, and by up to 0.7 (25%). An electrode twice as thick moved two stacks' barriers by up to 0.07 eV (3%), and Quantum ESPRESSO matched VASP's PBEsol barriers to a mean of 0.01 eV (under 1%). Faces of nearly the same energy can have very different barriers, and the search can miss a lower one. Between HfO₂, Hf₀.₅Zr₀.₅O₂ and ZrO₂ on one electrode, beyond the usual shift between those films, 30% of the barriers differed by over 0.25 eV (14% of their mean), and the worst by 2.5 eV, which can reverse the change on switching. So such a difference may come from the face that was found, and not from the film or electrode."], "members": [{"member": "BaTiO₃", "note": "Its cell has 16 Å², with an electrode strained by up to 1%. Polarised upwards: Its polarisation reversed. It has doubts on spin, carriers that may spill into the film in r²SCAN+rVV10 and a band edge that may pin a lower method.", "r²SCAN+rVV10": 0.38, "PBEsol": 0.2, "LDA": 0.17, "RPBE": 0.27, "TASK": 0.52}, {"member": "PbTiO₃", "note": "Its cell has 15 Å², with an electrode strained by up to 1%. Polarised upwards: Its polarisation reversed. The film is reconstructed at both faces, which can move a barrier by several tenths of an eV. It has doubts on the k-mesh, spin and carriers that may spill into the film in r²SCAN+rVV10. ", "r²SCAN+rVV10": 0.79, "PBEsol": 0.5, "LDA": 0.45, "RPBE": 0.58}], "agreement": {"margin": 0.05, "all methods": {"on_each_member's_sign": {"agree": 2, "disagree": 0}, "on_each_pair's_order": {"agree": 1, "disagree": 0}}, "PBEsol against r²SCAN+rVV10": {"on_each_member's_sign": {"agree": 2, "disagree": 0}, "on_each_pair's_order": {"agree": 1, "disagree": 0}, "mean_difference": -0.235, "mean_absolute_difference_as_percent_of_the_mean_size": 40.2, "mean_absolute_difference_in_changes_between_members_as_percent_of_their_mean_size": 26.8}, "LDA against r²SCAN+rVV10": {"on_each_member's_sign": {"agree": 2, "disagree": 0}, "on_each_pair's_order": {"agree": 1, "disagree": 0}, "mean_difference": -0.275, "mean_absolute_difference_as_percent_of_the_mean_size": 47.0, "mean_absolute_difference_in_changes_between_members_as_percent_of_their_mean_size": 31.7}, "RPBE against r²SCAN+rVV10": {"on_each_member's_sign": {"agree": 2, "disagree": 0}, "on_each_pair's_order": {"agree": 1, "disagree": 0}, "mean_difference": -0.16, "mean_absolute_difference_as_percent_of_the_mean_size": 27.4, "mean_absolute_difference_in_changes_between_members_as_percent_of_their_mean_size": 24.4}}}, {"quantity": "the upward polarisation in the film's middle, as a share of the bulk's at the same strain, after relaxing from the upward state", "methods_and_checks": ["Each is a shorted, periodic stack at 0 K, relaxed in r²SCAN+rVV10 in VASP from one domain, with interfaces that the learned potential PET-MAD proposed. The other methods are single points on that structure. The electrodes are strained onto the film, by amounts and in cells that can differ between members. An alloy is one ordered arrangement. A stack with an electrode of pure Fe, Co or Ni has collinear spin, and any other has no spin, even if it's magnetic. The barriers' changes on switching also miss our mark. Eight are a mean of 0.7 eV (130%) from measured ones, which is worse than guessing no change. SrRuO₃'s screening length on BaTiO₃ is 2.1 and 3.4 times two measured ones. An electrode twice as thick moved two stacks' changes by 0.05 eV (14 and 10%). Faces of nearly the same energy can have very different barriers, and the search can miss a lower one. Between HfO₂, Hf₀.₅Zr₀.₅O₂ and ZrO₂ on one electrode, beyond the usual shift between those films, 30% of the barriers differed by over 0.25 eV (14% of their mean), and the worst by 2.5 eV, which can reverse the change on switching. So such a difference may come from the face that was found, and not from the film or electrode."], "members": [{"member": "BaTiO₃", "note": "Its cell has 16 Å², with an electrode strained by up to 1%. Polarised upwards: Its polarisation reversed. It has doubts on spin, carriers that may spill into the film in r²SCAN+rVV10 and a band edge that may pin a lower method.", "r²SCAN+rVV10": -0.93}, {"member": "PbTiO₃", "note": "Its cell has 15 Å², with an electrode strained by up to 1%. Polarised upwards: Its polarisation reversed. The film is reconstructed at both faces, which can move a barrier by several tenths of an eV. It has doubts on the k-mesh, spin and carriers that may spill into the film in r²SCAN+rVV10. ", "r²SCAN+rVV10": -0.86}]}, {"quantity": "the downward polarisation in the film's middle, as a share of the bulk's at the same strain, after relaxing from the downward state", "methods_and_checks": ["Each is a shorted, periodic stack at 0 K, relaxed in r²SCAN+rVV10 in VASP from one domain, with interfaces that the learned potential PET-MAD proposed. The other methods are single points on that structure. The electrodes are strained onto the film, by amounts and in cells that can differ between members. An alloy is one ordered arrangement. A stack with an electrode of pure Fe, Co or Ni has collinear spin, and any other has no spin, even if it's magnetic. The barriers' changes on switching also miss our mark. Eight are a mean of 0.7 eV (130%) from measured ones, which is worse than guessing no change. SrRuO₃'s screening length on BaTiO₃ is 2.1 and 3.4 times two measured ones. An electrode twice as thick moved two stacks' changes by 0.05 eV (14 and 10%). Faces of nearly the same energy can have very different barriers, and the search can miss a lower one. Between HfO₂, Hf₀.₅Zr₀.₅O₂ and ZrO₂ on one electrode, beyond the usual shift between those films, 30% of the barriers differed by over 0.25 eV (14% of their mean), and the worst by 2.5 eV, which can reverse the change on switching. So such a difference may come from the face that was found, and not from the film or electrode."], "members": [{"member": "BaTiO₃", "note": "Its cell has 16 Å², with an electrode strained by up to 1%. Polarised upwards: Its polarisation reversed. It has doubts on spin, carriers that may spill into the film in r²SCAN+rVV10 and a band edge that may pin a lower method.", "r²SCAN+rVV10": 0.92}, {"member": "PbTiO₃", "note": "Its cell has 15 Å², with an electrode strained by up to 1%. Polarised upwards: Its polarisation reversed. The film is reconstructed at both faces, which can move a barrier by several tenths of an eV. It has doubts on the k-mesh, spin and carriers that may spill into the film in r²SCAN+rVV10. ", "r²SCAN+rVV10": 0.87}]}]}